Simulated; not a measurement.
{"formula": "V6C3N", "space_group": "R3", "property": "Bader charges", "method": {"name": "r²SCAN, with Bader's analysis of the density", "program": "our DFT code", "known_error": "In our tests on over 100 crystals, our DFT code's and VASP's mean charges of an element differed by 0.01 e in the median, and by about 0.3 e at most, in perchlorates, where our DFT code's match a calculation with all the electrons."}, "notes": ["A Bader charge is not an oxidation state: in a salt it's usually smaller, and in an alloy it also counts how the atoms share the space.", "Our own script averages the atoms' charges, and gives any maximum of the density on a bond between two like atoms of a non-metal or metalloid to those atoms.", "Electrons between the atoms, as in an electride, count as an atom's unless the density has a maximum there."], "values": {"mean_charges_e": {"V": 1.22, "C": -1.87, "N": -1.75}, "mean_basin_volumes_Å3": {"V": 9.6, "C": 11.0, "N": 9.8}}, "structure": {"cell": {"a": 5.024, "c": 13.797}, "sites": [["V", "9b", 0.0013, 0.6814, 0], ["V", "9b", 0.0044, 0.3246, 0.4999], ["C", "3a", 0, 0, 0.0945], ["C", "3a", 0, 0, 0.4068], ["C", "3a", 0, 0, 0.5928], ["N", "3a", 0, 0, 0.9066]], "relaxed_in": "r²SCAN", "starting_structure": "a calculated one from the Alexandria database"}, "ground_state": {"method": "r²SCAN", "program": "our DFT code", "energy_above_hull_meV_per_atom": 62, "magnetic_order": "none"}, "run_times": {"this_property": ["Our DFT code, r²SCAN single point with Bader charges (10 atoms, 10×10×10 k-mesh): 17 s on 16 vCPUs (AMD EPYC)."]}}